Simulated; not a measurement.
{"formula": "GaIrSe3", "space_group": "Pnma", "property": "spin–orbit splittings at the band edges", "method": {"name": "r²SCAN with spin–orbit coupling", "program": "dft", "known_error": "In our tests on 11 semiconductors with no atom heavier than tellurium, r²SCAN's split-off energies were typically 5% under the measured ones (in Carrier and Wei, arXiv:cond-mat/0403409), while its gaps are usually too narrow, and its spin splittings have had only one test against measurement (Sakano et al., arXiv:1205.3005)."}, "notes": ["The bands, and so the gap, were made self-consistent with spin–orbit coupling, with no atom moved.", "The crystal has an inversion, which with time reversal keeps every level twofold, so no band's spins are split.", "Coordinates of k are in the reciprocal axes of the conventional cell.", "The remaining notes are on the crystal's structure and ground state.", "The gap in r²SCAN is typically 20 to 30% too narrow, by our tests."], "structure": {"cell": {"a": 10.218, "b": 3.805, "c": 12.641}, "sites": [["Ga", "4c", 0.2481, 0.25, 0.2077], ["Ir", "4c", 0.4035, 0.25, 0.8945], ["Se", "4c", 0.2605, 0.25, 0.3979], ["Se", "4c", 0.3981, 0.25, 0.6947], ["Se", "4c", 0.4392, 0.25, 0.0905]], "relaxed_in": "r²SCAN", "starting_structure": "a guess, made by putting other elements into another crystal's structure, and relaxing or resizing it with learned potentials"}, "values": {"r²SCAN_gap_without_the_coupling_eV": 1.6, "r²SCAN_gap_with_the_coupling_eV": 1.52, "valence_top_at": "Γ", "conduction_bottom_at": "near k = (0, 0.47, 0)", "valence_spin_splitting_meV": 0, "valence_spin_splitting_coefficient_α_eV_Å": 0, "conduction_spin_splitting_meV": 0, "conduction_spin_splitting_coefficient_α_eV_Å": 0}, "ground_state": {"method": "r²SCAN", "program": "dft", "energy_above_hull_meV_per_atom": 0, "magnetic_order": "none"}, "notes_on_the_results": {"notes": ["Without the coupling, neither edge is a threefold level that lies clear of the other bands, so no split-off energy is given."]}, "run_times": {"this_property": ["r²SCAN+SOC single point with band energies (20 atoms, 20 k-points, with a search for the band edges over many further k-points): 23 s on 16 vCPUs (AMD EPYC)."]}}